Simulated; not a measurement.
{"formula": "Cs2PSe5", "space_group": "P-1", "property": "surface energy and band edges", "of": {"face": "(1 0 0)", "termination": "Se, with Cs at 1.29 Å beneath it as cut"}, "method": {"name": "r²SCAN+rVV10 on a slab, with HSE06 for the band edges that are marked so", "program": "dft", "known_error": "In our tests on ten faces, ionisation energies were on average 0.4 eV off in HSE06 and 0.8 in r²SCAN, and up to 1.1 and 1.7 too low (MgO), and seven faces' affinities 0.3 and 0.4 eV off on average, and up to 0.9 and 1.2; the surface energy is untested."}, "notes": ["The band edges are the crystal's own, and leave out the face's states in the gap.", "The cut breaks 13.3 Cs–Se (3.66 to 4.39 Å) bonds per nm², for the two new faces together.", "The slab is bare and stoichiometric. A learned potential (PET-OMat) chose its cut and starting positions, from which r²SCAN+rVV10 relaxed it, with its middle held. A reconstruction may have been missed.", "The remaining notes are on the crystal's structure and ground state.", "The gap in r²SCAN+rVV10 is typically 20 to 30% too narrow, by our tests."], "values": {"surface_energy_J_per_m2": 0.24, "ionisation_energy_eV": 4.93, "electron_affinity_eV": 3.21, "ionisation_energy_hse06_eV": 5.29, "electron_affinity_hse06_eV": 2.96, "gap_at_face_eV": 1.58, "filled_surface_states_above_valence_top_eV": 0.14, "tensile_surface_stress_averaged_over_directions_N_per_m": 0.0, "outer_atoms_move_out_from_slab_middle_A": {"Se": -0.12}}, "structure": {"cell": {"a": 7.371, "b": 7.434, "c": 10.161, "alpha": 85.92, "beta": 88.45, "gamma": 86.04}, "sites": [["Cs", "2i", 0.1954, 0.3562, 0.361], ["Cs", "2i", 0.2176, 0.7789, 0.9676], ["P", "2i", 0.2514, 0.2886, 0.7799], ["Se", "2i", 0.0198, 0.1648, 0.7061], ["Se", "2i", 0.2708, 0.276, 0.9956], ["Se", "2i", 0.3069, 0.5421, 0.6732], ["Se", "2i", 0.4006, 0.8936, 0.4586], ["Se", "2i", 0.4897, 0.908, 0.2383]], "relaxed_in": "r²SCAN+rVV10", "starting_structure": "a calculated one from the Materials Project", "slab": {"atoms": 48, "thickness_A": 22.1, "surface_cell": {"a": 7.43, "b": 10.16, "gamma": 85.9}}}, "ground_state": {"method": "r²SCAN+rVV10", "program": "dft", "energy_above_hull_meV_per_atom": 1, "magnetic_order": "none"}, "run_times": {"this_property": ["The learned potential PET-OMat, first guess at the structure, which DFT may not use (16 atoms): 9 s on 4 vCPUs (AMD EPYC).", "The learned potential PET-OMat, screening and relaxations of candidate slabs, 3 runs (at most 128 atoms): from 60 s (1 face) to 6.3 min (16 faces) on 16 vCPUs (AMD EPYC), summing to 8.9 min.", "r²SCAN+rVV10 relaxation in a fixed cell (32 atoms, 6 k-points, cell with vacuum, 7 steps): 4 s on one H100 GPU.", "r²SCAN+rVV10 relaxation in a fixed cell (32 atoms, 6 k-points, cell with vacuum, 7 steps): 54 s on 16 vCPUs (Intel Xeon).", "r²SCAN+rVV10 single point, 4 runs: from 13 s (16 atoms, 24 k-points) to 49 s (32 atoms, 6 k-points, cell with vacuum) on 4 vCPUs, summing to 2.4 min.", "r²SCAN+rVV10 relaxation in a fixed cell, 10 runs (cell with vacuum): from 69 s (32 atoms, 6 k-points, 9 steps) to 4.7 min (48 atoms, 20 k-points, 7 steps) on 16 vCPUs (Intel Xeon), summing to 22 min.", "r²SCAN+rVV10 single point, 15 runs: from 10 s (16 atoms, 3×3×3 k-mesh) to 3.5 min (48 atoms, 64 k-points, cell with vacuum) on 16 vCPUs, summing to 18 min.", "r²SCAN+rVV10 single point with band energies, 3 runs (48 atoms, cell with vacuum): from 59 s to 91 s (both of those: 6 k-points, bands at 17 k-points) on 16 vCPUs, summing to 4.0 min.", "r²SCAN+rVV10 single point with band energies, 2 runs (16 atoms, 18 k-points, bands at 1 k-point): 16 s each on 4 vCPUs (Intel Xeon).", "HSE06 single point with band energies (16 atoms, 18 k-points, bands at 4 k-points): 37 s on 32 vCPUs (Intel Xeon).", "HSE06 single point, 4 runs (32 atoms, cell with vacuum): from 77 s (4 k-points) to 2.2 min (9 k-points) on 16 vCPUs, summing to 6.4 min.", "Together these used 17 vCPU-hours and 4 s of an H100.", "These runs were for 5 cuts of its faces together."]}}